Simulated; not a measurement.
{"formula": "Al2W3O12", "space_group": "Pbcn", "property": "the elastic constants, and the bulk, shear and Young's moduli", "method": {"name": "small strains, starting from the crystal as relaxed in optB86b-vdW", "program": "VASP 6.6.1", "run_in": "optB86b-vdW", "as_run": ["VASP strained the relaxed crystal, in optB86b-vdW."], "in_general": "The cell is strained slightly along each independent direction, its atoms are relaxed, and the elastic constants are read from the stresses, in the ground state's own method and magnetic order. The moduli are Hill's means for a dense polycrystal at 0 K. They say how a perfect crystal gives at first, and nothing of when it yields or breaks. Our DFT code, VASP or ABINIT gives the forces and stresses, and our own scripts fit the constants to them. Outside our DFT code they also relax the atoms, and they correct VASP's stress for its cutoff."}, "notes": ["VASP strained the relaxed crystal, in optB86b-vdW."], "caution": "Some of these results are doubtful; see the notes after them.", "structure": {"cell": {"a": 12.59, "b": 9.108, "c": 9.182}, "sites": [["Al", "8d", 0.1203, 0.2503, 0.0357], ["W", "4c", 0, 0.5228, 0.25], ["W", "8d", 0.145, 0.1003, 0.3781], ["O", "8d", 0.0195, 0.1787, 0.422], ["O", "8d", 0.0616, 0.3668, 0.8858], ["O", "8d", 0.0989, 0.4081, 0.1697], ["O", "8d", 0.1398, 0.0938, 0.9038], ["O", "8d", 0.174, 0.1339, 0.1907], ["O", "8d", 0.2435, 0.1794, 0.493]], "relaxed_in": "optB86b-vdW", "starting_structure": "a calculated one from the Materials Project"}, "values": {"bulk_modulus_in_GPa": null, "shear_modulus_in_GPa": null, "Young's_modulus_in_GPa": null}, "notes_on_the_results": {"notes": ["Stiffness: a strain of about 1% moves atoms by up to 0.31 Å, too far for the stresses to be taken as linear in it, so there are no reliable elastic constants. The crystal is very soft along that motion, or unstable. Atoms of the site O3 move furthest, one of them roughly along [10−1], under the strain ε₃ = −1%, ε₆ = +1.5% (x along a and y in the plane of a and b).", "A linear fit to the stresses all the same gives, in GPa, C₁₁ = 78.2, C₁₂ = 11.5, C₁₃ = 5.4, C₂₂ = 131, C₂₃ = 26.0, C₃₃ = 110, C₄₄ = 48.5, C₅₅ = 33.0, C₆₆ = 21.0 (atoms relaxed under strains of about 1%, x along a and y in the plane of a and b). Hill's mean of those gives a bulk modulus of 43.3 GPa and a shear modulus of 36.8 GPa. These numbers may be far off, and don't count as results."]}, "run_times": {"this_calculation": ["The learned potential PET-OMat, finite-difference Hessian to precondition DFT's relaxation, 6 runs (68 atoms): 31 to 33 s each on 4 vCPUs (AMD EPYC), summing to 3.2 min.", "VASP, optB86b-vdW relaxation in a fixed cell for the elastic constants, 6 runs (68 atoms, 24 k-points): from 2.3 h (10 steps) to 5.4 h (22 steps) on 32 vCPUs, summing to 21 h.", "Together these used 687 vCPU-hours."]}}